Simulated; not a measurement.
{"formula": "Na2CuF6", "space_group": "P2_1/c", "property": "effective masses", "method": {"name": "r²SCAN without spin–orbit coupling or phonons, as the bare bands' conductivity masses, averaged over each edge's carriers at 300 K", "program": "The DFT code and BoltzTraP2 26.3.1"}, "notes": ["A carrier's mass is the harmonic mean over directions.", "The distance to the next band is the least at one k-point, among the states within 0.1 eV of the edge.", "The moments are held in their order, which a real crystal may have lost at 300 K. Another order, even of nearly the same energy, can halve or double a heavy mass.", "Values are capped at 50 mₑ. A heavier mass is only rough, and the interpolation's noise can make it far too light.", "Coordinates of k are in the reciprocal axes of the conventional cell.", "The remaining notes are on the crystal's structure and ground state.", "r²SCAN can choose the wrong magnetic order, or give one to a crystal that really has none."], "caution": "Some of these results are doubtful; see the notes after them.", "values": {"electron_mass_mₑ": "over 50", "electron_masses_by_direction_mₑ": {"at 7° from the normal to the ab plane": 33, "along b": "over 50", "at 7° from a": "over 50"}, "electron_density_of_states_mass_mₑ": 26, "effective_density_of_conduction_states_at_300_K_per_cm3": 3.3e+21, "conduction_bottom_at": "zone-boundary point k = (0, 0, 0.5)", "distance_to_the_next_conduction_band_of_its_spin_eV": 0.55, "hole_mass_mₑ": 23, "hole_masses_by_direction_mₑ": {"along b": 15, "along a": 16, "normal to the ab plane": "over 50"}, "hole_density_of_states_mass_mₑ": 15, "effective_density_of_valence_states_at_300_K_per_cm3": 1.5e+21, "valence_top_at": "zone-boundary point k = (0, 0, 0.5)", "distance_to_the_next_valence_band_of_its_spin_eV": 0.67}, "structure": {"cell": {"a": 5.473, "b": 5.721, "c": 8.551, "beta": 121.49}, "sites": [["Na", "4e", 0.307, 0.0834, 0.7643], ["Cu", "2a", 0, 0, 0], ["F", "4e", 0.0939, 0.0477, 0.2282], ["F", "4e", 0.2109, 0.7363, 0.0667], ["F", "4e", 0.3302, 0.1711, 0.0485]], "relaxed_in": "r²SCAN", "starting_structure": "a calculated one from the Alexandria database"}, "ground_state": {"method": "r²SCAN", "program": "dft", "energy_above_hull_meV_per_atom": 11, "magnetic_order": "antiferromagnetic", "kind_of_order_is_decided_in_this_method": false}, "notes_on_the_results": {"notes": ["Electrons, whose edge lies at the zone-boundary point k = (0, 0, 0.5): 32.6 mₑ at 7° from the normal to the ab plane, 85 along b and 190 at 7° from a, with a harmonic mean of 63. Their density-of-states mass, with all bands and valleys, is 25.6 mₑ. At the edge's own wavevector, the next band of its spin lies 0.55 eV higher. Among the states within 0.1 eV of the edge, that vertical distance is no smaller.", "Holes, whose edge lies at the zone-boundary point k = (0, 0, 0.5): 15.0 mₑ along b, 15.8 along a and 1800 normal to the ab plane, with a harmonic mean of 22.9. Their density-of-states mass, with all bands and valleys, is 15.1 mₑ. At the edge's own wavevector, the next band of its spin lies 0.82 eV lower. Among the states within 0.1 eV of the edge, that vertical distance falls to about 0.67 eV.", "The gap of these bands, 0.55 eV, is well under HSE06's, 2.22, but HSE06 can overstate the gaps of such compounds, so either may be the nearer.", "The real crystal may be a metal, without these band edges.", "The remaining notes are on the crystal's structure and ground state.", "Learned potentials relaxed some other structures of this formula and put them higher, and DFT didn't calculate them, so one may still be lower.", "The magnetic order is undecided, since the lowest states are too close to rank with confidence.", "The gap depends on the order: in r²SCAN and on the same k-points, another state, with a net moment of 1.0 μB per formula unit, has a gap that is 0.09 eV narrower.", "Without a U, the gap in r²SCAN of a compound with moments on an open d shell can be several times too narrow."], "on_the_method": {"known_error": "We have no test on magnets or on bands as narrow as its electrons' and holes', whose masses depend strongly on the functional, and whose real carriers often hop as small polarons."}}, "run_times": {"this_property": ["r²SCAN single point with band energies, 5 runs (18 atoms, 168 k-points, spin-polarised): from 12 s (bands at 28 k-points) to 54 s (bands at 320 k-points) on 16 vCPUs, summing to 2.9 min.", "BoltzTraP2, band interpolation and Boltzmann transport (18 atoms, 4 bands, 114 irreducible k-points): 4 s on 4 vCPUs (AMD EPYC).", "Together these used 47 vCPU-minutes."]}}